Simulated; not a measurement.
{"formula": "EuBi3O4Cl3", "space_group": "I4mm", "property": "electric field gradients and quadrupole couplings", "method": {"name": "r²SCAN+rVV10", "program": "dft", "known_error": "In our tests on 74 crystals, none a known magnet or with a U, 83 quadrupole couplings lay typically 10% from the measured ones, but small ones can be far off, and in four salts with nearly degenerate d orbitals Fe's Mössbauer splittings were mostly 1.6 to 3 times too large."}, "notes": ["The gradients are for atoms at rest. Vzz is the tensor's principal value of largest size. A coupling is the size of eQVzz/h, for the isotope's tabulated quadrupole moment Q (Stone, IAEA, INDC(NDS)-0833, 2021, and for Bi arXiv:2503.19488). A site's number counts its element's sites in the structure's order. The gradients are calculated with harder PAW data than usual, which can change the gradients at elements other than Bi by about a tenth.", "Spin–orbit coupling is left out, which can move the gradients at and beside Eu and Bi. In our tests it moved some heavy elements' by next to nothing, and Bi's in Bi₂Se₃ by over half.", "The gradients are those of the magnetic state, whose order, uneven filling of the orbitals or slight distortion can give a site a gradient or an asymmetry that the structure's symmetry forbids. Where it makes a site's atoms differ, the largest is given. An NQR line leaves out the hyperfine field of that order, which would split it.", "The remaining notes are on the crystal's structure and ground state.", "r²SCAN puts Eu's filled 4f levels too high, which narrows the gap of a compound of divalent Eu or closes it, and its volume can be 5% too small.", "Without a U, r²SCAN+rVV10 can turn an insulating oxide or halide with moments into a metal."], "caution": "The crystal's structure or ground state is in some doubt; see the notes after the results.", "structure": {"cell": {"a": 3.949, "c": 26.212}, "sites": [["Eu", "2a", 0, 0, 0], ["Bi", "2a", 0, 0, 0.2649], ["Bi", "2a", 0, 0, 0.4079], ["Bi", "2a", 0, 0, 0.6725], ["O", "4b", 0, 0.5, 0.2204], ["O", "4b", 0, 0.5, 0.4462], ["Cl", "2a", 0, 0, 0.1237], ["Cl", "2a", 0, 0, 0.5455], ["Cl", "2a", 0, 0, 0.824]], "relaxed_in": "r²SCAN+rVV10", "starting_structure": "a calculated one, made by putting other elements into a structure from the Materials Project or the Crystallography Open Database and relaxing it with the learned potential PET-OMat"}, "values": {"sites": {"Eu": {"Vzz_1e21_V_per_m2": null}, "Bi1": {"Vzz_1e21_V_per_m2": -54.1, "asymmetry": 0.0, "Vzz_axis": "along c", "isotope": "209Bi", "quadrupole_coupling_size_MHz": 552, "highest_NQR_line_MHz": 92.0}, "Bi2": {"Vzz_1e21_V_per_m2": -39.9, "asymmetry": 0.0, "Vzz_axis": "along c", "isotope": "209Bi", "quadrupole_coupling_size_MHz": 407, "highest_NQR_line_MHz": 67.8}, "Bi3": {"Vzz_1e21_V_per_m2": -24.2, "asymmetry": 0.0, "Vzz_axis": "along c", "isotope": "209Bi", "quadrupole_coupling_size_MHz": 247, "highest_NQR_line_MHz": 41.2}, "O1": {"Vzz_1e21_V_per_m2": -1.07, "asymmetry": 0.68, "isotope": "17O", "quadrupole_coupling_size_MHz": 0.663, "highest_NQR_line_MHz": 0.185}, "O2": {"Vzz_1e21_V_per_m2": 7.4, "asymmetry": 0.75, "isotope": "17O", "quadrupole_coupling_size_MHz": 4.58, "highest_NQR_line_MHz": 1.26}, "Cl1": {"Vzz_1e21_V_per_m2": -2.86, "asymmetry": 0.0, "isotope": "35Cl", "quadrupole_coupling_size_MHz": 5.65, "highest_NQR_line_MHz": 2.82}, "Cl2": {"Vzz_1e21_V_per_m2": -1.25, "asymmetry": 0.0, "isotope": "35Cl", "quadrupole_coupling_size_MHz": 2.47, "highest_NQR_line_MHz": 1.24}, "Cl3": {"Vzz_1e21_V_per_m2": -1.69, "asymmetry": 0.0, "isotope": "35Cl", "quadrupole_coupling_size_MHz": 3.34, "highest_NQR_line_MHz": 1.67}}}, "ground_state": {"method": "r²SCAN+rVV10", "program": "dft", "energy_above_hull_meV_per_atom": 11, "magnetic_order": "ferromagnetic", "kind_of_order_is_decided_in_this_method": false}, "notes_on_the_results": {"notes": ["In 10²¹ V/m², Vzz comes out as +1.99 (asymmetry 0.00) at Eu. That isn't given as a value, since the f shell isn't half full, and this calculation can't be relied on for which of its orbitals are filled.", "By Löwdin's projections, Bi1's p orbital along the axis of Vzz holds 0.74 electrons, and the two across it 0.53 each on average; Bi2's p orbital along the axis of Vzz holds 0.75 electrons, and the two across it 0.53 each on average; Bi3's p orbital along the axis of Vzz holds 0.62 electrons, and the two across it 0.54 each on average. These counts move charge from anions to cations, so they compare only between sites with like neighbours, and to about 0.03 electron. In our tests such counts followed large changes of a gradient, but not always those of about 10%.", "At O1, O2, Cl1, Cl2 and Cl3, a coarser mesh of k-points may change the gradient by up to a quarter, or by 0.04 × 10²¹ V/m² where it is small.", "The remaining notes are on the crystal's structure and ground state.", "The magnetic order is undecided, since the lowest states are too close to rank with confidence.", "r²SCAN+rVV10 can choose the wrong magnetic order in a metal."]}, "run_times": {"this_property": ["r²SCAN+rVV10 single point with electric field gradients, 2 runs (11 atoms, spin-polarised, 800 eV cutoff): 1.7 min (484 k-points) and 2.6 min (1,024 k-points) on 16 vCPUs (AMD EPYC).", "r²SCAN+rVV10 single point (11 atoms, 576 k-points, spin-polarised): 38 s on 16 vCPUs (AMD EPYC).", "Together these used 78 vCPU-minutes."]}}